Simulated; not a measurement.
{"formula": "Mg4MnAu5", "space_group": "P4/mmm", "property": "orbital make-up of the electronic states", "method": {"name": "r²SCAN, with Löwdin's projections of the states", "program": "our DFT code", "known_error": "In our tests on 61 crystals, our DFT code and VASP agreed within 0.05 eV on a centre and 1 point on a share nine times in ten, but another choice of orbitals often changes a share by 10 to 60% of itself, and typically moves a centre by 0.1 eV, or by 0.3 for an early metal's d and 0.7 for a metal's p."}, "notes": ["Our DFT code projects the states on free atoms' orbitals, made orthogonal by Löwdin's method, and our own script averages over energy, so counts and shares are approximate.", "A shell's centre is the mean energy of the middle 80% of its filled states, over all its element's atoms, and its marks are the means around their 10% and 90% points. Its count includes its share of the bonds, so a formally empty shell has one too.", "Energies are from the Fermi level, and states are counted down to −12 eV. A shell may have gaps between its marks, so its centre is a mean and needn't be a level. Weight in a distant band can pull a mark far out, and the centre too.", "Densities of states are of both spins, and are converged to about 5%, except beside narrow peaks and in dips. Those at the Fermi level are averaged over about 0.1 eV, so beside a steep edge they take in its tail.", "These states are calculated without spin–orbit coupling, which would split Au 5d.", "The remaining notes are on the crystal's structure and ground state.", "r²SCAN can give a metal moments that are too large, or that the real one lacks, and can choose the wrong order."], "caution": "Some of these results are doubtful; see the notes after them.", "structure": {"cell": {"a": 3.255, "c": 16.331}, "sites": [["Mg", "2g", 0, 0, 0.1967], ["Mg", "2g", 0, 0, 0.3995], ["Mn", "1a", 0, 0, 0], ["Au", "1d", 0.5, 0.5, 0.5], ["Au", "2h", 0.5, 0.5, 0.0958], ["Au", "2h", 0.5, 0.5, 0.2984]], "relaxed_in": "r²SCAN", "starting_structure": "a calculated one from the Alexandria database"}, "values": {"filled_shells": {"Mn 3d": {"electrons_per_atom": 5.5, "centre_eV": -3.47, "lower_mark_eV": -5.7, "upper_mark_eV": -1.9}, "Au 5d": {"electrons_per_atom": 9.8, "centre_eV": -5.08, "lower_mark_eV": -6.2, "upper_mark_eV": -3.8}}, "states_at_the_fermi_level_per_eV_per_atom": 0.29, "mean_states_per_eV_per_atom_in_ranges_from_the_fermi_level": {"−1.5 to 0 eV": 0.29, "−0.3 to 0 eV": 0.3, "0 to 0.3 eV": 0.29, "0 to 1.5 eV": 0.34}, "shares_at_the_fermi_level_percent": {"Mn 3d": 11, "Au 5d": 8, "the rest": 80}, "states_at_the_fermi_level_per_eV_per_atom_of_its_element": {"Mn 3d": 0.33, "Au 5d": 0.049}}, "ground_state": {"method": "r²SCAN", "program": "our DFT code", "energy_above_hull_meV_per_atom": 8, "magnetic_order": "antiferromagnetic"}, "notes_on_the_results": {"notes": ["Within 1.5 eV of the Fermi level the density of states, per eV and atom and averaged over about 0.1 eV, is highest (0.47) at +1.35 eV. Within 1.5 eV of the Fermi level it is lowest (0.27) at the lower end of that range.", "The rest of the states lies in shells that aren't named, such as most elements' outer s, or in no orbital, as between the atoms. At the Fermi level it is so large that the named shells are a poor description. Most metals' empty p shells aren't projected on, so their neighbours' counts and shares take in part of that weight."]}, "run_times": {"this_property": ["Our DFT code, r²SCAN single point with density of states (20 atoms, 363 k-points, 1,200-point k-mesh for the density of states, spin-polarised): 73 s on 16 vCPUs (AMD EPYC)."]}}